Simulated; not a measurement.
{"formula": "Ba2Sr3Ga5Sn", "space_group": "P-6m2", "property": "plasma frequency and Fermi velocity", "method": {"name": "r²SCAN", "program": "The DFT code and BoltzTraP2 26.3.1", "known_error": "In our tests on 28 metals, its plasma frequencies missed the measured ones by 13% in the median and were mostly too high, most of all in the magnets Fe and FeSn, at 1.7 and 2.6 times the measured."}, "notes": ["BoltzTraP2 interpolated the bands from 64 irreducible k-points. The sums over the Fermi surface are at 300 K, without spin–orbit coupling. The plasma frequency is Drude's, unscreened. All electrons are taken to have one mean free path λ, which isn't calculated. Correlations that make electrons heavier are left out."], "structure": {"cell": {"a": 5.852, "c": 10.718}, "sites": [["Ba", "2g", 0, 0, 0.2011], ["Sr", "1c", "1/3", "2/3", 0], ["Sr", "2i", "2/3", "1/3", 0.3316], ["Ga", "2h", "1/3", "2/3", 0.3195], ["Ga", "3k", 0.1551, 0.8449, 0.5], ["Sn", "1e", "2/3", "1/3", 0]], "relaxed_in": "r²SCAN", "starting_structure": "a calculated one from the Open Quantum Materials Database"}, "values": {"plasma_frequency_eV": 2.32, "rms_fermi_velocity_1e5_m_per_s": 5.59, "resistivity_times_mean_free_path_1e-16_ohm_m2": 53.3, "lowest_plasma_frequency_eV": 1.53, "highest_plasma_frequency_eV": 2.63, "resistivity_times_mean_free_path_along_best_axis_1e-16_ohm_m2": 43.4, "resistivity_times_mean_free_path_along_worst_axis_1e-16_ohm_m2": 97.4}, "ground_state": {"method": "r²SCAN", "program": "dft", "energy_above_hull_meV_per_atom": 36, "magnetic_order": "none"}, "notes_on_the_results": {"notes": ["The plasma frequency is 2.63 eV in the ab plane and 1.53 along c, with a root mean square of 2.32. On their own k-mesh, these sums have 0.19 states per eV and atom at the Fermi level.", "The resistivity times λ is 43.4 × 10⁻¹⁶ Ω m² in the ab plane and 97.4 along c, with a harmonic mean of 53.3."]}, "run_times": {"this_property": ["r²SCAN single point with band energies (11 atoms, 196 k-points, bands at 30 k-points): 27 s on 4 vCPUs (AMD EPYC).", "r²SCAN single point with band energies, 2 runs (11 atoms, 196 k-points): 12 s (bands at 64 k-points) and 29 s (bands at 320 k-points) on 16 vCPUs (AMD EPYC).", "BoltzTraP2, band interpolation and Boltzmann transport, 2 runs (11 atoms, 5 bands): 2 s (30 irreducible k-points) and 2 s (64 irreducible k-points) on 4 vCPUs (AMD EPYC).", "Together these used 13 vCPU-minutes."]}}